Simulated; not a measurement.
{"formula": "La4MgFe", "space_group": "Immm", "property": "electric field gradients and quadrupole couplings", "method": {"name": "r²SCAN", "program": "dft", "known_error": "In our tests on 74 crystals, none a known magnet or with a U, 83 quadrupole couplings lay typically 10% from the measured ones, but small ones can be far off, and in four salts with nearly degenerate d orbitals Fe's Mössbauer splittings were mostly 1.6 to 3 times too large."}, "notes": ["The gradients are for atoms at rest. Vzz is the tensor's principal value of largest size. A coupling is the size of eQVzz/h, for the isotope's tabulated quadrupole moment Q (Stone, IAEA, INDC(NDS)-0833, 2021). A site's number counts its element's sites in the structure's order.", "The gradients are those of the magnetic state, whose order, uneven filling of the orbitals or slight distortion can give a site a gradient or an asymmetry that the structure's symmetry forbids. Where it makes a site's atoms differ, the largest is given. An NQR line leaves out the hyperfine field of that order, which would split it.", "The remaining notes are on the crystal's structure and ground state.", "r²SCAN puts the magnetic metals Cr, Fe and Co too low in energy beside many of their compounds, so one that has been made can seem unstable, most of all where that element is among its competing phases.", "r²SCAN can give a metal moments that are too large, or that the real one lacks, and can choose the wrong order."], "caution": "Some of these results are doubtful; see the notes after them.", "structure": {"cell": {"a": 6.172, "b": 7.529, "c": 16.237}, "sites": [["La", "4g", 0, 0.2782, 0], ["La", "4i", 0, 0, 0.1829], ["La", "8l", 0, 0.239, 0.3834], ["Mg", "4j", 0.5, 0, 0.3057], ["Fe", "4e", 0.3096, 0, 0]], "relaxed_in": "r²SCAN", "starting_structure": "a calculated one from the Alexandria database"}, "values": {"sites": {"La1": {"Vzz_1e21_V_per_m2": -4.42, "asymmetry": 0.62, "Vzz_axis": "along c", "isotope": "139La", "quadrupole_coupling_size_MHz": 22.0, "highest_NQR_line_MHz": 4.52}, "La2": {"Vzz_1e21_V_per_m2": -4.92, "asymmetry": 0.91, "Vzz_axis": "along a", "isotope": "139La", "quadrupole_coupling_size_MHz": 24.5, "highest_NQR_line_MHz": 4.78}, "La3": {"Vzz_1e21_V_per_m2": 2.27, "asymmetry": 0.02, "Vzz_axis": "at 37° to its shortest bond (to Fe)", "isotope": "139La", "quadrupole_coupling_size_MHz": 11.3, "highest_NQR_line_MHz": 2.42}, "Mg": {"Vzz_1e21_V_per_m2": 0.1, "asymmetry": 0.4, "isotope": "25Mg", "quadrupole_coupling_size_MHz": 0.492, "highest_NQR_line_MHz": 0.143}, "Fe": {"Vzz_1e21_V_per_m2": 2.02, "asymmetry": 0.87}}}, "ground_state": {"method": "r²SCAN", "program": "dft", "energy_above_hull_meV_per_atom": 109, "magnetic_order": "ferromagnetic"}, "notes_on_the_results": {"notes": ["At Mg and Fe, a coarser mesh of k-points may change the gradient by up to a quarter, or by 0.04 × 10²¹ V/m² where it is small.", "Where the asymmetry is near 1, Vzz's sign and axis say little.", "The remaining notes are on the crystal's structure and ground state.", "The crystal's relaxation moved far from the starting structure.", "The crystal's relaxation began in space group C2/m with 12 atoms in the primitive cell, and ended within 0.03 Å of the higher symmetry of space group Immm.", "Another structure of this formula, one built by analogy with a form of La₄MgCo, in space group F-43m, lies 7 meV per atom below the crystal."]}, "run_times": {"this_property": ["r²SCAN single point with electric field gradients, 2 runs (12 atoms, spin-polarised): 1.8 min (243 k-points) and 3.3 min (576 k-points) on 16 vCPUs (Intel Xeon)."]}}